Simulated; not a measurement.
{"formula": "SrIn2P2", "space_group": "P6_3/mmc", "property": "point defect", "of": {"defect": "As on P's site"}, "method": {"name": "r²SCAN+rVV10 supercell at one k-point, searched from several starting structures in PBEsol, corrected for its size, and set against HSE06's band edges", "program": "VASP 6.6.1, with our DFT code for the band edges and the permittivity, and pydefect 0.10.1 for the correction", "known_error": "This sort of defect wasn't checked systematically, but donors' levels deeper than 0.1 eV were 0.4 eV from measured ones on average, and anion vacancies' 0.6 eV; formation energies were 0.5 eV off for Schottky and Frenkel pairs, nearly all in halides, and a like calculation of neutral oxygen vacancies was 0.8 eV off."}, "notes": ["Charges from +2 to −2 were calculated, in a supercell of 70 atoms whose images lie 10.9 Å apart. There, at one mean-value k-point, away from Γ, VASP relaxed 14 defect structures with PBEsol, and then, with r²SCAN+rVV10, the best at each charge that the defect held. A relaxation stops, often at its first step in the second functional, once it is predicted to gain under 4 meV more in the first or 8 meV in the second, and that gain is counted. One that runs out of steps may have up to 50 meV left. The size correction (after Kumagai and Oba) uses a static permittivity of 14.6 to 17.9 by axis.", "An electron that might trap itself beside it wasn't sought. Only the nearest neighbours are listed, so longer bonds may be left out."], "caution": "Some of these results are doubtful; see the notes after them.", "structure": {"cell": {"a": 4.105, "c": 17.855}, "sites": [["Sr", "2a", 0, 0, 0], ["In", "4f", "1/3", "2/3", 0.1722], ["P", "4f", "1/3", "2/3", 0.6087]], "relaxed_in": "r²SCAN+rVV10", "starting_structure": "a measured one from the Crystallography Open Database"}, "values": {"host_band_gap_eV": 1.02, "stable_charges": [0], "transition_levels": [], "formation_energy_with_fermi_level_at_valence_band_top_eV": {"0": 0.01}, "formation_energy_with_fermi_level_in_mid_gap_eV": 0.01, "growth_for_these_energies": {"favours_the_defect": "most", "chemical_potentials_from_elements_at_0_K_eV": {"As": -0.31, "P": -0.27}, "in_equilibrium_with": ["solid SrIn₂As₂ from the Materials Project"]}}, "ground_state": {"method": "r²SCAN+rVV10", "program": "our DFT code", "energy_above_hull_meV_per_atom": 0, "magnetic_order": "none"}, "notes_on_the_results": {"notes": ["Aligned by the mean electrostatic potential, HSE06's valence-band top lies 0.17 eV below r²SCAN+rVV10's, and its conduction-band bottom 0.07 eV above r²SCAN+rVV10's, whose gap is 0.78 eV with the supercell's settings. Unless it is said below, a deep level stays put while those edges move, so its depth changes by that edge's shift.", "The defect is neutral at every Fermi level, with no level in the gap.", "At a charge of 0, it has 3 In at 2.68 Å and 3 Sr at 3.10 Å, where P had 3 In at 2.63 Å and 3 Sr at 3.06 Å.", "With the Fermi level at the valence-band top, the formation energy is 3.30 eV at a charge of +2. By these runs that charge is never stable, and in a larger cell the defect may not keep it.", "The remaining notes are on the crystal's structure and ground state.", "Learned potentials relaxed some other structures of this formula and put them higher, and DFT didn't calculate them, so one may still be lower.", "At its size, the gap in r²SCAN+rVV10 is typically 20 to 40% too narrow, by our tests, and can be under half the real one."]}, "run_times": {"this_property": ["Our DFT code, r²SCAN single point, 2 runs (10 atoms): 7 s (72 k-points) and 9 s (243 k-points) on 4 vCPUs (AMD EPYC).", "Our DFT code, r²SCAN single point with band energies, 3 runs (10 atoms): from 9 s (128 k-points, bands at 13 k-points) to 19 s (128 k-points, bands at 66 k-points) on 4 vCPUs (AMD EPYC), summing to 38 s.", "Our DFT code, HSE06 single point with band energies (10 atoms, 98 k-points, bands at 1 k-point): 42 s on 16 vCPUs (AMD EPYC).", "Our DFT code, r²SCAN DFPT Γ-point phonons, permittivity and Born charges with their ground state (10 atoms, 128 k-points, further k-points of its own for the field's response): 60 s on 16 vCPUs (AMD EPYC).", "pydefect, finite-size charge corrections, 14 runs: 2 s each on 4 vCPUs (Intel Xeon), summing to 28 s.", "Its runs, timed or not, include those on the perfect crystal, and any on an element, but not those behind its hull of competing phases."]}}